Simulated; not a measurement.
{"formula": "Rb4OICl", "space_group": "Cmcm", "property": "effective masses", "method": {"name": "r²SCAN+rVV10 without spin–orbit coupling or phonons, as the bare bands' conductivity masses, averaged over each edge's carriers at 300 K", "program": "The DFT code and BoltzTraP2 26.3.1"}, "notes": ["A carrier's mass is the harmonic mean over directions.", "The distance to the next band is the least at one k-point, among the states within 0.1 eV of the edge.", "Values are capped at 50 mₑ. A heavier mass is only rough, and the interpolation's noise can make it far too light."], "caution": "Some of these results are doubtful; see the notes after them.", "values": {"electron_mass_mₑ": 0.42, "electron_masses_by_direction_mₑ": {"along c": 0.4, "along a": 0.4, "along b": 0.47}, "electron_density_of_states_mass_mₑ": 0.41, "effective_density_of_conduction_states_at_300_K_per_cm3": 6.6e+18, "conduction_bottom_at": "Γ", "distance_to_the_next_conduction_band_eV": 1.37, "hole_mass_mₑ": 1.5, "hole_masses_by_direction_mₑ": {"along a": 0.95, "along c": 1.0, "along b": "over 50"}, "hole_density_of_states_mass_mₑ": 5.7, "effective_density_of_valence_states_at_300_K_per_cm3": 3.4e+20, "valence_top_at": "Γ", "distance_to_the_next_valence_band_eV": 0.0}, "structure": {"cell": {"a": 7.634, "b": 17.353, "c": 7.668}, "sites": [["Rb", "4c", 0, 0.0892, 0.25], ["Rb", "4c", 0, 0.3961, 0.25], ["Rb", "8d", 0.25, 0.25, 0], ["O", "4c", 0, 0.2436, 0.25], ["I", "4c", 0, 0.6014, 0.25], ["Cl", "4c", 0, 0.8843, 0.25]], "relaxed_in": "r²SCAN+rVV10", "starting_structure": "a calculated one from the Alexandria database"}, "ground_state": {"method": "r²SCAN+rVV10", "program": "dft", "energy_above_hull_meV_per_atom": 39, "magnetic_order": "none"}, "notes_on_the_results": {"notes": ["Holes, whose edge lies at Γ: 0.95 mₑ along a, 1.01 along c and 340 along b, with a harmonic mean of 1.47. Their density-of-states mass, with all bands and valleys, is 5.67 mₑ. Two bands meet at the edge, to within 5 meV.", "The gap of these bands, 0.99 eV, is well under HSE06's with spin–orbit coupling, 1.88, so their edges may be other states than the real ones, or have other shapes.", "The remaining notes are on the crystal's structure and ground state.", "At its size, the gap in r²SCAN+rVV10 is typically 20 to 40% too narrow, by our tests, and can be under half the real one."], "on_the_method": {"known_error": "These bands' gap is far from HSE06's, which our tests don't cover, and a light band's mass can then be off by a factor of two or more."}}, "run_times": {"this_property": ["r²SCAN+rVV10 single point with band energies, 6 runs (14 atoms, 48 k-points): from 15 s (bands at 27 k-points) to 43 s (bands at 169 k-points) on 16 vCPUs (Intel Xeon), summing to 3.1 min.", "BoltzTraP2, band interpolation and Boltzmann transport (14 atoms, 3 bands, 668 irreducible k-points): 11 s on 4 vCPUs (AMD EPYC).", "Together these used 50 vCPU-minutes."]}}